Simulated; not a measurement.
{"formula": "Cu4Ag", "space_group": "P4/nmm", "property": "plasma frequency and Fermi velocity", "method": {"name": "r²SCAN", "program": "The DFT code and BoltzTraP2 26.3.1", "known_error": "In our tests on 28 metals, its plasma frequencies missed the measured ones by 13% in the median and were mostly too high, most of all in the magnets Fe and FeSn, at 1.7 and 2.6 times the measured."}, "notes": ["BoltzTraP2 interpolated the bands from 2664 irreducible k-points. The sums over the Fermi surface are at 300 K, without spin–orbit coupling. The plasma frequency is Drude's, unscreened. All electrons are taken to have one mean free path λ, which isn't calculated. Correlations that make electrons heavier are left out."], "structure": {"origin_choice": 2, "cell": {"a": 2.717, "c": 17.124}, "sites": [["Cu", "2c", 0.25, 0.25, 0.0459], ["Cu", "2c", 0.25, 0.25, 0.2298], ["Cu", "2c", 0.25, 0.25, 0.6782], ["Cu", "2c", 0.25, 0.25, 0.8621], ["Ag", "2c", 0.25, 0.25, 0.4344]], "relaxed_in": "r²SCAN", "starting_structure": "a calculated one from the Open Quantum Materials Database"}, "values": {"plasma_frequency_eV": 8.53, "rms_fermi_velocity_1e5_m_per_s": 11.1, "resistivity_times_mean_free_path_1e-16_ohm_m2": 7.73, "lowest_plasma_frequency_eV": 8.16, "highest_plasma_frequency_eV": 8.7, "resistivity_times_mean_free_path_along_best_axis_1e-16_ohm_m2": 7.23, "resistivity_times_mean_free_path_along_worst_axis_1e-16_ohm_m2": 8.95}, "ground_state": {"method": "r²SCAN", "program": "dft", "energy_above_hull_meV_per_atom": 52, "magnetic_order": "none"}, "notes_on_the_results": {"notes": ["The plasma frequency is 8.70 eV in the ab plane and 8.16 along c, with a root mean square of 8.53. On their own k-mesh, these sums have 0.28 states per eV and atom at the Fermi level.", "The resistivity times λ is 7.23 × 10⁻¹⁶ Ω m² in the ab plane and 8.95 along c, with a harmonic mean of 7.73."]}, "run_times": {"this_property": ["r²SCAN single point with band energies (10 atoms, 392 k-points, bands at 77 k-points): 58 s on 4 vCPUs (Intel Xeon).", "r²SCAN single point with band energies, 12 runs (10 atoms, 392 k-points): from 8 s (bands at 180 k-points) to 28 s (bands at 666 k-points) on 16 vCPUs (AMD EPYC), summing to 4.0 min.", "BoltzTraP2, band interpolation and Boltzmann transport, 5 runs (10 atoms, 10 bands): from 15 s (77 irreducible k-points) to 72 s (2,664 irreducible k-points) on 4 vCPUs (AMD EPYC), summing to 2.3 min.", "Together these used 78 vCPU-minutes."]}}